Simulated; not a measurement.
{"formula": "La4Si2O7S3", "space_group": "I4_1/amd", "property": "point defect", "of": {"defect": "La vacancy", "site": ["La", "16h", 0, 0.0124, 0.3424]}, "method": {"name": "r²SCAN supercell at one k-point, searched from several starting structures in PBEsol, corrected for its size, and set against HSE06's band edges", "program": "VASP 6.6.1, with our DFT code for the band edges and the permittivity, and pydefect 0.10.1 for the correction", "known_error": "This sort of defect wasn't checked systematically, but donors' levels deeper than 0.1 eV were 0.4 eV from measured ones on average, and anion vacancies' 0.6 eV, and localised holes were up to 0.8 eV too deep; formation energies were 0.5 eV off for Schottky and Frenkel pairs, nearly all in halides, and a like calculation of neutral oxygen vacancies was 0.8 eV off."}, "notes": ["The remaining notes are on the crystal's structure and ground state.", "The gap in r²SCAN is typically 20 to 30% too narrow, by our tests."], "caution": "Some of these results are doubtful; see the notes after them.", "structure": {"origin_choice": 2, "cell": {"a": 12.159, "c": 14.443}, "sites": [["La", "16g", 0.1709, 0.4209, 0.875], ["La", "16h", 0, 0.0124, 0.3424], ["Si", "16h", 0, 0.1266, 0.0977], ["O", "8e", 0, 0.25, 0.1435], ["O", "16h", 0, 0.0264, 0.1742], ["O", "32i", 0.1164, 0.11, 0.044], ["S", "4a", 0, 0.75, 0.125], ["S", "4b", 0, 0.25, 0.375], ["S", "16f", 0.3506, 0, 0]], "relaxed_in": "r²SCAN", "starting_structure": "a measured one from the Crystallography Open Database"}, "values": {"host_band_gap_eV": 3.74, "stable_charges": null, "transition_levels": [{"charges": "+2/+1", "above_valence_band_eV": 0.03, "below_conduction_band_eV": 3.72}, {"charges": "+1/-2", "above_valence_band_eV": 0.92, "below_conduction_band_eV": 2.83}, {"charges": "-2/-3", "above_valence_band_eV": 1.24, "below_conduction_band_eV": 2.51, "kind": "hole localised at the defect"}], "formation_energy_with_fermi_level_at_valence_band_top_eV": {"+3": null, "+2": 1.89, "+1": 1.91, "0": null, "-1": 3.98, "-2": 4.66, "-3": 5.89}, "formation_energy_with_fermi_level_in_mid_gap_eV": 0.28, "growth_for_these_energies": {"favours_the_defect": "most", "chemical_potentials_from_elements_at_0_K_eV": {"La": -6.58}, "in_equilibrium_with": ["elemental S", "solid La₂Si₂O₇ from the Materials Project"]}, "opposite_growth": {"chemical_potentials_from_elements_at_0_K_eV": {"La": -2.56}, "in_equilibrium_with": ["elemental Si", "solid La₂Si₂O₇ from the Materials Project", "solid La₂O₂S from the Materials Project"], "adds_to_formation_energy_eV": 4.02}, "unpaired_electrons": {"+2": 1, "+1": 0, "-2": 1, "-3": 0}, "capture_of_a_carrier": {"charge_before": -2, "captures": "electron", "zero_phonon_line_eV": 2.51, "relaxation_energy_eV": 0.73, "mean_phonon_energy_meV": 50, "huang_rhys_factor": 14.7, "classical_barrier_to_nonradiative_capture_eV": 1.07, "emission_peak_if_radiative_eV": 1.77, "emission_width_at_300_K_eV": 0.52}}, "ground_state": {"method": "r²SCAN", "program": "our DFT code", "energy_above_hull_meV_per_atom": 0, "magnetic_order": "none"}, "notes_on_the_results": {"notes": ["Charges from +3 to −3 were calculated, in a supercell of 64 atoms whose images lie 11.2 Å apart. There, at one mean-value k-point, away from Γ, VASP relaxed 50 defect structures with PBEsol, and then, with r²SCAN, the best at each charge that the defect held. A relaxation stops, often at its first step in the second functional, once it is predicted to gain under 4 meV more in the first or 8 meV in the second, and that gain is counted. One that runs out of steps may have up to 50 meV left. The size correction (after Kumagai and Oba) uses a static permittivity of 17.3 to 18.4 by axis. Of two sites it is on the one that is lowest at a charge of −3, by 0.99 eV in PBEsol. Its other charges were started only there, and on another site its levels may differ.", "Aligned by the mean electrostatic potential, HSE06's valence-band top lies 0.42 eV below r²SCAN's, and its conduction-band bottom 0.32 eV above r²SCAN's, whose gap is 3.01 eV with the supercell's settings. Unless it is said below, a deep level stays put while those edges move, so its depth changes by that edge's shift.", "The level (+1/−2) takes more than one electron at once, but a charge between may be stable, so a negative U isn't shown. At the level (−2/−3) the hole is localised on a single S (one with 4 La neighbours). Its energy is taken from the orbital that it empties, in the distorted cell with that orbital filled, since r²SCAN would spread it out, and moves with the valence-band top from r²SCAN to HSE06.", "At a charge of −3, its 3 nearest O (at first 2.44 to 2.56 Å away) move by 0.2 to 0.4 Å outwards, and its 3 nearest S (at first 2.92 Å away) move about 0.15 Å outwards. At a charge of +1, one S atom nearby moves 2.6 Å, into the empty site, and then has 2 S at 2.10 Å. At a charge of +2, with one unpaired electron and 74% of the atoms' spin on two S, one S atom nearby moves 2.2 Å towards the site, and then has 2 S at 1.98 to 2.01 Å. At a charge of −2 the defect has the localised hole. 75% of its orbital is on one S. The S's 4 bonds to La, of 2.92 to 2.96 Å, lengthen by between 0.08 and 0.11 Å.", "At a charge of +3 it or the atoms near it can rearrange, but the best such structure that was found didn't come out stable: one S atom nearby moves 1.8 Å, and then has 2 S at 2.06 to 2.11 Å, while one other S atom moves 1.0 Å away from the site, and 5 atoms have between them formed 3 S–S bonds of 2.06 to 2.11 Å.", "At a charge of −2 the defect can capture an electron from the conduction-band bottom, which frees 2.51 eV. The atoms then move, by 2.7 amu^½ Å in mass-weighted distance, and give 0.73 eV to phonons, so the emission peaks at 1.77 eV. Of that relaxation, 0.29 eV is the correction for the cell's size, mostly for the ions' polarisation beyond it. The motion and its forces are only those within the cell. By the forces that set off that motion, the phonons' mean energy is 50 meV, and so the Huang–Rhys factor is 15. That makes the band 0.45 eV wide at half its height in the cold, and 0.52 eV at 300 K. The two states' parabolas cross 1.1 eV up, which is the classical barrier to capture without light. Any error in HSE06's gap passes into these energies. Stiff modes rule the phonons' mean energy, so the Huang–Rhys factor is a lower bound. In our tests in GaN, this method's emission peaks were 0.15 to 0.9 eV too low.", "At a charge of −1 or above, the vacancy's holes can bond the anions around it in many ways. So further starting structures brought those anions together, or moved one towards the empty site. The most promising new structures, if any, were also relaxed in r²SCAN, and count where it finds them clearly lower. A still lower one isn't ruled out. Much of the conduction-band bottom lies on La, whose 4f levels r²SCAN misplaces, so the defect's levels are less sure than usual. That near the valence-band top, and at so high a charge, (+2/+1) may not lie in the gap at all, given the error of the correction for the cell's size.", "Where this defect's charge is +3, +2 or +1, an atom has left its site, or a carrier lies some way off, so the defect has no clear centre. The size correction's point charge is then put at whichever of several places, among the defect's parts, makes the correction largest. One point charge describes so extended a defect only roughly, so those energies and their levels are less sure.", "By this method a hole also traps itself in the perfect crystal, by 0.75 eV, so no more than the rest of its depth binds it to the defect.", "O₂ is taken as no richer than at 1000 K and 1 bar, and all else is at 0 K. With the Fermi level near enough to the conduction-band bottom its energy is below zero, so it would form until it had pushed the Fermi level back.", "The size correction reaches 2.1 eV, so the energy at a charge of −3 is less sure. The level (+2/+1) lies inside r²SCAN's own valence band, and would leave the gap if it moved with that edge to HSE06's. By this method, the last hole at a charge of +2 is bound hardly more deeply, if at all, than one that traps itself in the perfect crystal, which gains 0.75 eV with its self-interaction avoided. So it may belong or pass to the host, and that charge may not be stable. Only the nearest neighbours are listed, so longer bonds may be left out. HSE06 often makes so wide a gap too narrow, by a few tenths of an eV or, in the widest, by over 2 eV, so levels may lie further from one edge or both than is given, and one just inside the true gap may be missed. The edges' error also passes into the formation energies of charged states, and of those with a shallow or localised carrier.", "At one or more charges, the potentials at the distant atoms, on which the correction for the supercell's size is aligned, disagree among themselves. So that correction is unusually uncertain there, and the values that it's likeliest to spoil aren't given.", "At some charges this defect may be lower with a carrier that traps itself beside it, since such a trap wasn't sought at every charge. So the values that this is likeliest to change aren't given, and the others are for the structures that were found."]}, "run_times": {"this_property": ["Our DFT code, r²SCAN single point (64 atoms, 2×2×2 k-mesh): 18 s on 4 vCPUs (AMD EPYC 9R45).", "Our DFT code, HSE06 single point with band energies (64 atoms, 2×2×2 k-mesh, bands at 1 k-point): 7.5 min on 32 vCPUs (Intel Xeon).", "Our DFT code, r²SCAN single point with band energies (64 atoms, 16 k-points, bands at 4 k-points): 15 s on 16 vCPUs (Intel Xeon).", "Our DFT code, r²SCAN DFPT Γ-point phonons, permittivity and Born charges with their ground state (64 atoms, 16 k-points, further k-points of its own for the field's response): 5.3 min on 16 vCPUs (AMD EPYC).", "pydefect, finite-size charge corrections, 64 runs: 1 to 4 s each on 4 vCPUs, summing to 2.3 min.", "Its runs, timed or not, include those on the perfect crystal, and any on an element, but not those behind its hull of competing phases."]}}